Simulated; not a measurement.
{"title": "P(SiH₃)₃(g) → P(SiH₃)₂* + SiH₃*, at the two atoms of one dimer (bare Si and bare Si) on otherwise H-covered Si(001)-2×1", "sort": "dissociative adsorption", "process": "epitaxy on Si from the vapour, or its doping, pretreatment or contamination", "equation": "P(SiH₃)₃(g) → P(SiH₃)₂* + SiH₃*", "surface": "H-covered Si(001)-2×1: rows of dimers, eight to a cell. Each dangling bond bears H, except at the reacting site. The site is the two atoms of one dimer (Si and Si), which are bare. What it costs to uncover a site isn't counted. In the equation, * marks a group on the surface.", "molecules": ["trisilylphosphine"], "series": [{"series": "dissociative adsorption, as the reaction changes (crystal: Si; face: (001)-2×1; cover of the other sites: H; at the two atoms of one dimer (bare Si and bare Si))", "what_changes": "the reaction", "here": "P(SiH₃)₃(g) → P(SiH₃)₂* + SiH₃*"}, {"series": "dissociative adsorption, as the crystal changes (reaction: P(SiH₃)₃(g) → P(SiH₃)₂* + SiH₃*; face: (001)-2×1; cover of the other sites: H; site: the two atoms of one dimer)", "what_changes": "the crystal", "here": "Si, at the two atoms of one dimer (bare Si and bare Si)"}, {"series": "dissociative adsorption, as the face changes (reaction: P(SiH₃)₃(g) → P(SiH₃)₂* + SiH₃*; crystal: Si; cover of the other sites: H)", "what_changes": "the face", "here": "(001)-2×1, at the two atoms of one dimer (bare Si and bare Si)"}, {"series": "dissociative adsorption, as the cover of the other sites changes (reaction: P(SiH₃)₃(g) → P(SiH₃)₂* + SiH₃*; crystal: Si; face: (001)-2×1; at the two atoms of one dimer (bare Si and bare Si))", "what_changes": "the cover of the other sites", "here": "H"}, {"series": "dissociative adsorption, as the site changes (reaction: P(SiH₃)₃(g) → P(SiH₃)₂* + SiH₃*; crystal: Si; face: (001)-2×1; cover of the other sites: H)", "what_changes": "the site", "here": "at the two atoms of one dimer (bare Si and bare Si)"}], "method": {"slab": "The slab has 7 atomic layers, and was built at the bulk's r²SCAN+rVV10 lattice constants. Its lowest two layers are held, as is the underside's ending of H. The top's reconstruction and cover were chosen, and weren't tested against others. For this record DFT relaxed all but the 64 held atoms of the slab's 158 (Si₁₁₂H₄₆), in a periodic cell of 15.37 by 15.37 Å at 90° (2.36 nm²) that is 27.5 Å high.", "dft": "Plane-wave PAW DFT in our DFT code, with a cutoff of 510 eV (around which the plane waves fade out), the single k-point (0.25, 0.25), Gaussian smearing of 0.02 eV and a dipole correction. Each gas is one molecule in a box, at the same cutoff. Structures were converged on r²SCAN+rVV10's own forces, to 0.03 eV/Å unless a doubt says otherwise, by our optimiser, in which a learned potential only chooses the next point. Each energy is then a single point with a search for lower electronic states, magnetic ones included. The values in HSE06-D3(BJ), rev-vdW-DF2 and RPBE are such single points on r²SCAN+rVV10's structures, and not those methods' own minima or saddles. RPBE has no dispersion term, so can put a state that dispersion binds, as it does a large adsorbed molecule, far too high.", "search": "Paths were searched with the potential PET-MAD (PET-MAD-S 1.6, learned from r²SCAN without spin), with D3(BJ) added. From 2 choices of reacting atoms it relaxed 112 poses with the bonds half made, tried to climb from 18 of them to saddles, and drove the bonds from 10 other starts, and found 19 paths, repeats included. 2 of the lowest paths were then tried in DFT. The record gives one that runs downhill from the gas if there is one, and otherwise the lowest, preferring those without side reactions. Each saddle has a negative curvature in DFT, and was followed down on both sides. A lower path, or another reaction altogether, may exist. Any barrier between the gas and the path's start wasn't searched for in DFT.", "clusters": "A value “on a cluster” is the slab's in HSE06-D3(BJ), plus the named method's less HSE06-D3(BJ)'s on H21PSi12, which is cut from each structure around the reacting atoms, with H on its 12 cut bonds. A gas is its own cluster. Those runs are our DFT code's, all-electron and scalar-relativistic, with the functionals in x2c-TZVPPall with added diffuse functions, and with no counterpoise correction. Whatever the cluster leaves out, such as most of a molecule's binding by dispersion, stays the hybrid's. As a test of the cut, the change from r²SCAN+rVV10 to HSE06-D3(BJ) in the barrier differs by 0.05 eV between cluster and slab, or 18% of that value.", "zero_point_terms": "They are harmonic, from the vibrations of 19 atoms at and around the reacting bonds, with all the others held. Each is for r²SCAN+rVV10's own states, and needn't suit a method whose value is between others.", "warnings": "The optimiser's points go through the program's interface for dynamics, which can warn of a trajectory's energy whenever the search jumps to an unrelated structure. A real change of electronic state at a given structure shows against its single point, and is then listed as a doubt."}, "known_errors": ["This sort of step missed our check against measurements. Against 3 measured activation energies of hydrides' and HCl's sticking on Si(001) and Ge(001), with zero-point terms added and the lowest of our mechanisms for each, r²SCAN+rVV10 was off by 0.33 eV on average (98% of their mean size), and too low in each. On the same structures the error was 0.26 eV (77%) in HSE06-D3(BJ), 0.21 eV (62%) in rev-vdW-DF2, 0.19 eV (57%) in RPBE. An apparent activation energy of sticking is only a rough measure of the saddle's energy from the gas.", "In 94 random steps of this kind, a second search with two to four times the tries found a path more than 0.1 eV lower, or one with no barrier, in 6, where barriers averaged 1.0 eV. Six slower ones hadn't ended, and neither search can find a mechanism that wasn't among its routes.", "On our structures, mostly of non-metals, VASP's single points repeated 133 of r²SCAN+rVV10's barriers to 0.008 eV on average (1% of their mean size), and 159 reaction energies to 0.012 eV (1%). A finer k-mesh moved such values by under 0.01 eV on average (under 1%), and by 0.17 eV at most.", "Energies are electronic ones, extrapolated to no smearing, with no zero-point, thermal or entropy terms and no spin–orbit coupling. They hold for this slab and coverage, and the slab's size wasn't varied for this case."], "reacting_bonds": {"site_and_mechanism": "P(SiH₃)₂ goes to a surface Si atom and SiH₃ to the other", "bonds_to_form": ["P159–Si11", "Si160–Si12"], "bonds_to_break": ["P159–Si160"]}, "outcome": "One saddle was found on the path.", "values": [{"quantity": "barrier", "definition": "The energy of the saddle less that of the path's start.", "eV": {"r²SCAN+rVV10": 0.25, "HSE06-D3(BJ)": 0.32, "rev-vdW-DF2": 0.29, "RPBE": 0.15, "ωB97M-V on a cluster": 0.47}, "agreement": "The slab's 3 methods with dispersion span 0.07 eV, or 28% of r²SCAN+rVV10's value.", "zero_point_term_to_add_eV": {"r²SCAN+rVV10": -0.03}}, {"quantity": "saddle's energy from the gas", "definition": "The energy of the saddle less that of the reactants apart. It's negative where the saddle lies below the gas's level.", "eV": {"r²SCAN+rVV10": -1.15, "HSE06-D3(BJ)": -1.47, "rev-vdW-DF2": -1.09, "RPBE": -0.1, "ωB97M-V on a cluster": -1.14}, "agreement": "The slab's 3 methods with dispersion agree on the sign, and span 0.38 eV, or 33% of r²SCAN+rVV10's value. RPBE, without dispersion, has the same sign as r²SCAN+rVV10.", "zero_point_term_to_add_eV": {"r²SCAN+rVV10": 0.03}}, {"quantity": "reverse barrier", "definition": "The energy of the saddle less that of the path's end.", "eV": {"r²SCAN+rVV10": 1.5, "HSE06-D3(BJ)": 1.54, "rev-vdW-DF2": 1.43, "RPBE": 1.3, "ωB97M-V on a cluster": 1.73}, "agreement": "The slab's 3 methods with dispersion span 0.11 eV, or 7% of r²SCAN+rVV10's value.", "zero_point_term_to_add_eV": {"r²SCAN+rVV10": -0.02}}, {"quantity": "adsorption energy", "definition": "The energy of the path's start less that of the reactants apart. It's negative where the gas binds. In that state Si11–P159 formed already, though none of the step's bonds has parted. Only places near the reacting sites were searched.", "eV": {"r²SCAN+rVV10": -1.4, "HSE06-D3(BJ)": -1.8, "rev-vdW-DF2": -1.38, "RPBE": -0.25, "ωB97M-V on a cluster": -1.61}, "agreement": "The slab's 3 methods with dispersion agree on the sign, and span 0.42 eV, or 30% of r²SCAN+rVV10's value. RPBE, without dispersion, has the same sign as r²SCAN+rVV10.", "zero_point_term_to_add_eV": {"r²SCAN+rVV10": 0.05}}, {"quantity": "reaction energy", "definition": "The energy of the path's end less that of the reactants apart. It's negative where the step releases energy. The product is the minimum in which this path ends, and may not be the lowest.", "eV": {"r²SCAN+rVV10": -2.65, "HSE06-D3(BJ)": -3.01, "rev-vdW-DF2": -2.51, "RPBE": -1.41, "ωB97M-V on a cluster": -2.87}, "agreement": "The slab's 3 methods with dispersion agree on the sign, and span 0.50 eV, or 19% of r²SCAN+rVV10's value. RPBE, without dispersion, has the same sign as r²SCAN+rVV10.", "zero_point_term_to_add_eV": {"r²SCAN+rVV10": 0.04}}], "rate_constants": {"about": "log₁₀ of rates in s⁻¹ over one saddle at one site, by harmonic transition-state theory. Each takes its method's energies, and r²SCAN+rVV10's quantum vibrations of the atoms that the zero-point terms cover, with those under 50 cm⁻¹ raised to that. The spread is that of the methods with dispersion. It isn't the whole error, since tunnelling, other paths, anharmonic motion and the other atoms' entropy are left out. None is given where a barrier is too low for the theory, or from a molecule that the method binds by under 3kT. They haven't been checked against measurements, and aren't rates of growth or etching.", "tables": [{"of": "From the gas over the saddle. It's for a free site and an ideal gas at 1 Torr, and holds while adsorbed molecules mostly desorb again. None is given where they would mostly fill the site.", "rates": [{"celsius": 1000, "log10_per_second": {"r²SCAN+rVV10": 4.4, "HSE06-D3(BJ)": null, "rev-vdW-DF2": 4.2, "RPBE": 0.3, "ωB97M-V on a cluster": 4.4}}]}, {"of": "From the path's start over the saddle. The molecule can desorb instead, so this doesn't rank gases by how readily they react.", "rates": [{"celsius": 400, "log10_per_second": {"r²SCAN+rVV10": 11.0, "HSE06-D3(BJ)": 10.5, "rev-vdW-DF2": 10.8, "RPBE": 11.8, "ωB97M-V on a cluster": 9.4}, "spread_in_decades": 1.6}, {"celsius": 600, "log10_per_second": {"r²SCAN+rVV10": 11.4, "HSE06-D3(BJ)": 11.0, "rev-vdW-DF2": 11.2, "RPBE": null, "ωB97M-V on a cluster": 10.2}, "spread_in_decades": 1.2}, {"celsius": 800, "log10_per_second": {"r²SCAN+rVV10": 11.7, "HSE06-D3(BJ)": 11.4, "rev-vdW-DF2": 11.5, "RPBE": null, "ωB97M-V on a cluster": 10.7}, "spread_in_decades": 1.0}, {"celsius": 1000, "log10_per_second": {"r²SCAN+rVV10": 11.9, "HSE06-D3(BJ)": 11.6, "rev-vdW-DF2": 11.7, "RPBE": null, "ωB97M-V on a cluster": 11.0}, "spread_in_decades": 0.9}]}, {"of": "Backwards from the path's end over the saddle.", "rates": [{"celsius": 400, "log10_per_second": {"r²SCAN+rVV10": 1.5, "HSE06-D3(BJ)": 1.2, "rev-vdW-DF2": 2.1, "RPBE": 3.0, "ωB97M-V on a cluster": -0.2}, "spread_in_decades": 2.3}, {"celsius": 600, "log10_per_second": {"r²SCAN+rVV10": 4.1, "HSE06-D3(BJ)": 3.8, "rev-vdW-DF2": 4.5, "RPBE": 5.2, "ωB97M-V on a cluster": 2.8}, "spread_in_decades": 1.7}, {"celsius": 800, "log10_per_second": {"r²SCAN+rVV10": 5.7, "HSE06-D3(BJ)": 5.5, "rev-vdW-DF2": 6.0, "RPBE": 6.6, "ωB97M-V on a cluster": 4.6}, "spread_in_decades": 1.4}, {"celsius": 1000, "log10_per_second": {"r²SCAN+rVV10": 6.8, "HSE06-D3(BJ)": 6.6, "rev-vdW-DF2": 7.1, "RPBE": 7.6, "ωB97M-V on a cluster": 5.9}, "spread_in_decades": 1.2}]}]}, "notes": ["HSE06-D3(BJ)'s values, and those on a cluster that build on them, are less sure, since the program warned of the surface before the step and the saddle (dispersion reference change)."], "states": {"about": "All of these are r²SCAN+rVV10's, unless a key names another method. An atom's number is its place in the cell, and a bonded neighbour is any atom within about 1.3 times the sum of the covalent radii, which at a saddle can be a mere contact. Energies count from the surface before the step, with any arriving gas far away. An imaginary wavenumber is from DFT's curvature along a direction that the optimiser's model gave, so its size is a lower limit. Bader's charges are left out where their basins were doubtful, and on a slab with covalent bonds between like atoms, where their signs can mislead. Löwdin's are on another scale, and are too positive by the electrons that their orbitals miss, as their mean shows. A slab's gap and edges are those of the whole thin slab at its k-points, surface states and underside included, so they aren't the material's own. Those points omit Γ, so they can overstate even the slab's gap, and serve only to compare states. Where a molecule has no bound empty level, its LUMO is a state of its box. The dipole is the whole cell's, and is positive where its positive end is on top.", "in_order": [{"state": "the surface before the step", "is": "a minimum", "bonded_neighbours_Å": {"Si11": "Si12 2.30, Si23 2.38, Si27 2.38", "Si12": "Si11 2.30, Si28 2.33, Si24 2.33"}, "loewdin_charges_e": {"Si11": -0.14, "Si12": 0.22, "mean of all atoms": 0.04}, "gap_eV": {"r²SCAN+rVV10": 1.17, "HSE06-D3(BJ)": 1.56}, "band_edges_from_the_vacuum_eV": {"r²SCAN+rVV10": {"highest_filled": -5.15, "lowest_empty": -3.97}, "HSE06-D3(BJ)": {"highest_filled": -5.33, "lowest_empty": -3.77}}, "dipole_e_Å": 0.14}, {"state": "the arriving gas", "is": "a molecule of Si₃PH₉", "lengths_Å": {"P159–Si160": 2.25}, "bonded_neighbours_Å": {"P159": "Si160 2.25, Si168 2.25, Si164 2.25", "Si160": "H163 1.48, H161 1.48, H162 1.49, P159 2.25"}, "loewdin_charges_e": {"P159": -0.25, "Si160": 0.53, "mean of all atoms": 0.05}, "homo_lumo_gap_eV": {"r²SCAN+rVV10": 5.89, "HSE06-D3(BJ)": 6.32}}, {"state": "the path's start", "is": "a minimum", "energy_eV": -1.4, "lengths_Å": {"P159–Si11": 2.34, "Si160–Si12": 3.65, "P159–Si160": 2.27}, "bonded_neighbours_Å": {"Si11": "P159 2.34, Si23 2.36, Si27 2.37, Si12 2.41", "Si12": "Si28 2.39, Si24 2.39, Si11 2.41", "P159": "Si168 2.26, Si160 2.27, Si164 2.28, Si11 2.34", "Si160": "H162 1.48, H161 1.48, H163 1.49, P159 2.27"}, "loewdin_charges_e": {"Si11": 0.13, "Si12": -0.25, "P159": -0.04, "Si160": 0.54, "mean of all atoms": 0.04}, "gap_eV": {"r²SCAN+rVV10": 1.54, "HSE06-D3(BJ)": 1.94}, "dipole_e_Å": 0.88}, {"state": "the saddle", "is": "a saddle", "energy_eV": -1.15, "lengths_Å": {"P159–Si11": 2.28, "Si160–Si12": 2.75, "P159–Si160": 2.43}, "angles_deg": {"Si160–P159–Si11": 104, "P159–Si160–Si12": 77}, "imaginary_wavenumber_per_cm": 134, "bonded_neighbours_Å": {"Si11": "P159 2.28, Si27 2.34, Si23 2.34, Si12 2.39", "Si12": "Si28 2.38, Si24 2.38, Si11 2.39, Si160 2.75", "P159": "Si168 2.25, Si164 2.27, Si11 2.28, Si160 2.43", "Si160": "H162 1.49, H161 1.49, H163 1.51, P159 2.43, Si12 2.75"}, "loewdin_charges_e": {"Si11": 0.11, "Si12": -0.12, "P159": -0.07, "Si160": 0.45, "mean of all atoms": 0.04}, "gap_eV": {"r²SCAN+rVV10": 1.62, "HSE06-D3(BJ)": 2.04}, "dipole_e_Å": 0.44}, {"state": "the path's end", "is": "a minimum", "energy_eV": -2.65, "lengths_Å": {"P159–Si11": 2.28, "Si160–Si12": 2.34, "P159–Si160": 3.71}, "bonded_neighbours_Å": {"Si11": "P159 2.28, Si23 2.36, Si27 2.38, Si12 2.41", "Si12": "Si160 2.34, Si28 2.35, Si24 2.36, Si11 2.41", "P159": "Si168 2.24, Si164 2.25, Si11 2.28", "Si160": "H163 1.48, H162 1.49, H161 1.49, Si12 2.34"}, "loewdin_charges_e": {"Si11": 0.14, "Si12": 0.01, "P159": -0.24, "Si160": 0.4, "mean of all atoms": 0.04}, "gap_eV": {"r²SCAN+rVV10": 1.96, "HSE06-D3(BJ)": 2.42}, "dipole_e_Å": 0.19}]}, "structures": {"about": "Positions in Å of the reacting groups and the atoms that hold them, with the vacuum along +z. The slab is periodic in its plane, so two bonded atoms may be printed a cell apart. The minima and saddles are r²SCAN+rVV10's.", "the path's start": "Si11 8.62 7.67 14.86; Si12 11.00 7.69 15.28; Si23 7.82 5.75 13.74; Si24 11.42 5.85 13.80; Si27 7.80 9.61 13.79; Si28 11.41 9.53 13.81; P159 7.79 7.43 17.04; Si160 9.43 6.69 18.42; H161 10.08 5.53 17.78; H162 10.34 7.80 18.74; H163 8.69 6.27 19.64; Si164 6.08 5.97 17.39; H165 5.02 6.69 18.13; H166 5.62 5.52 16.06; H167 6.60 4.85 18.21; Si168 7.07 9.29 18.11; H169 6.01 9.91 17.29; H170 6.53 8.83 19.42; H171 8.24 10.17 18.32", "the saddle": "Si11 8.49 7.68 14.84; Si12 10.85 7.69 15.15; Si23 7.79 5.73 13.74; Si24 11.42 5.81 13.80; Si27 7.78 9.64 13.77; Si28 11.42 9.57 13.82; P159 8.30 7.38 17.09; Si160 10.59 7.04 17.82; H161 11.51 5.91 17.51; H162 11.25 8.29 18.26; H163 9.98 6.53 19.11; Si164 6.56 6.11 17.83; H165 5.65 6.96 18.63; H166 5.86 5.60 16.63; H167 7.11 5.02 18.66; Si168 7.94 9.26 18.27; H169 6.63 9.84 17.90; H170 7.94 8.84 19.69; H171 9.05 10.20 18.00", "the path's end": "Si11 8.43 7.64 15.04; Si12 10.84 7.69 14.98; Si23 7.81 5.76 13.76; Si24 11.43 5.77 13.76; Si27 7.78 9.59 13.84; Si28 11.42 9.61 13.76; P159 8.06 7.20 17.24; Si160 11.73 7.76 17.15; H161 13.16 8.14 17.05; H162 11.03 8.78 17.97; H163 11.63 6.44 17.82; Si164 6.13 6.04 17.33; H165 5.09 6.81 18.05; H166 5.65 5.70 15.97; H167 6.37 4.78 18.08; Si168 7.26 9.11 18.09; H169 6.16 9.71 17.29; H170 6.76 8.79 19.45; H171 8.38 10.08 18.19"}, "run_times": ["relaxations with the learned potential PET-MAD and D3(BJ) (158 atoms): 36 s on 8 vCPUs (Intel Xeon).", "search for the step's paths with the learned potential PET-MAD and D3(BJ) (171 atoms): 4,064 s on 16 vCPUs (AMD EPYC).", "r²SCAN+rVV10 relaxation in our DFT code, with the learned potential PET-MAD choosing the steps, 3 runs (158 to 171 atoms): 67 to 233 s each on 16 vCPUs (AMD EPYC, Intel Xeon).", "r²SCAN+rVV10 single point in our DFT code, with a search for lower electronic states, 6 runs (158 to 171 atoms): 112 to 331 s each on 16 vCPUs (AMD EPYC, AMD EPYC 9755, Intel Xeon).", "r²SCAN+rVV10 relaxation of a molecule in our DFT code, with the learned potential PET-MAD choosing the steps (13 atoms): 33 s on 8 vCPUs (AMD EPYC).", "r²SCAN+rVV10 single point of a molecule in our DFT code, with a search for lower electronic states (13 atoms): 25 s on 8 vCPUs (AMD EPYC).", "r²SCAN+rVV10 search for saddles and their ends in our DFT code, with the learned potential PET-MAD choosing the steps (171 atoms): 927 s on 16 vCPUs (Intel Xeon).", "rev-vdW-DF2 single point of a molecule in our DFT code, with a search for lower electronic states (13 atoms): 19 s on 8 vCPUs (AMD EPYC).", "RPBE single point of a molecule in our DFT code, with a search for lower electronic states (13 atoms): 13 s on 8 vCPUs (AMD EPYC).", "HSE06-D3(BJ) single point of a molecule in our DFT code, with a search for lower electronic states (13 atoms): 27 s on 8 vCPUs (AMD EPYC).", "rev-vdW-DF2 single point in our DFT code, with a search for lower electronic states (158 atoms): 67 s on 16 vCPUs (AMD EPYC).", "RPBE single point in our DFT code, with a search for lower electronic states (158 atoms): 57 s on 16 vCPUs (AMD EPYC).", "HSE06-D3(BJ) single point in our DFT code, with a search for lower electronic states (158 atoms): 22 s on one H200.", "rev-vdW-DF2 single points on 3 structures in our DFT code, with a search for lower electronic states (171 atoms): 323 s on 16 vCPUs (Intel Xeon).", "RPBE single points on 3 structures in our DFT code, with a search for lower electronic states (171 atoms): 287 s on 16 vCPUs (Intel Xeon 6975P-C).", "HSE06-D3(BJ) single points on 3 structures in our DFT code, with a search for lower electronic states (171 atoms): 2,166 s on 16 vCPUs (AMD EPYC).", "r²SCAN+rVV10 force constants by finite differences in our DFT code, 4 runs (158 to 171 atoms): 352 to 1,971 s each on 16 vCPUs (AMD EPYC).", "r²SCAN+rVV10 force constants by finite differences in our DFT code (13 atoms): 356 s on 8 vCPUs (AMD EPYC).", "single points of a molecule or a capped cluster in HSE06-D3(BJ), ωB97M-V, r²SCAN+rVV10, in a triple-zeta basis, in our DFT code, 5 runs (13 to 34 atoms): 7 to 99 s each on 8 vCPUs (AMD EPYC, AMD EPYC 9755)."]}